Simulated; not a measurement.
{"material": "amorphous SiO₂/largely crystalline HfO₂ with an oxide layer of 50% Hg and 50% Mo", "family": "dipole layers between amorphous silica and largely crystalline hafnia", "design": {"dopant": "Mo", "codopant": "Hg", "share": 50}, "added_cations_1e14_per_cm2": {"Hg": 3.63, "Mo": 3.63}, "method": "Learned potentials made this structure. NEP89 quenched the two films, and PET-MAD relaxed them, and then, with every mass set to 25 u, melted the middle of the stack at 5000 K, held it at 3200 K for 4.5 ps, cooled it to 1400 K in 9 ps and then to 100 K, and relaxed it. r²SCAN at 500 eV (PAW, Γ point, dipole correction) then relaxed it for up to 12 steps, towards 0.12 eV/Å. Atoms tagged 0 stayed where the potentials put them, and those tagged 2 moved as one body. The undoped stacks' and crystalline oxides' values were calculated beforehand in the DFT code, with the same PAW files. A threshold shift is the vacuum step of a blank, which is the same stack with a layer of HfO₂, less this stack's.", "check_against_measurements": "This method missed its check: for six elements, differences between mean shifts were 0.32 V off, where 0.25 was allowed and predicting no change gives 0.44. That supports a large change's direction, and not its size. The other quantities are unchecked. No measured shift was compared for Hg. No measured shift was compared for Mo.", "limits": "There is no silicon channel, gate metal or fixed charge, and the layer was put at the interface by hand. The potentials have no explicit long-range electrostatics. PET-MAD's energies favour large dipoles more than r²SCAN's do, so it probably exaggerates differences between layers. The slab's free faces can set its gap. The melt's height is fixed by an assumed volume for each oxide, which the added thickness mostly repeats.", "note": "This is one small glass. Its step scatters from glass to glass by 0.6 to 1.2 V, depending on the layer, so only the mean of many is a prediction. A state's shares are as the DFT code divides it among the atoms, and another division would give other shares.", "zero_of_the_shifts": "The blank only adds HfO₂ to HfO₂, which should shift nothing, yet its vacuum step lies 0.26 ± 0.05 V from that of the stack with no layer, for an unknown cause. So the zero of these shifts is unsure by about that much, and those from the blank were mostly more negative than the measured ones.", "threshold_shift_of_all_cells_V": {"mean": -0.669, "standard_error": 0.073, "cells": 98, "mean_from_the_stack_with_no_layer": -0.416}, "r2SCAN": {"vacuum_step_hafnia_less_silica_eV": 0.046, "slab_gap_eV": 1.551, "highest_filled_state_shares": {"O": 0.95, "Si": 0.0, "Hf": 0.04, "Hg": 0.0, "Mo": 0.0}, "lowest_empty_state_shares": {"O": 0.39, "Si": 0.01, "Hf": 0.01, "Hg": 0.0, "Mo": 0.58}, "threshold_shift_V": -1.192, "largest_force_left_eV_per_angstrom": 0.08, "dopants": {"Hg": {"effective_coordination_number": 3.11, "oxygen_bond_angstrom": 2.17, "share_of_its_oxygens_on_Si": 0.0, "share_of_its_oxygens_on_Hf": 0.92}, "Mo": {"effective_coordination_number": 4.16, "oxygen_bond_angstrom": 1.805, "share_of_its_oxygens_on_Si": 0.12, "share_of_its_oxygens_on_Hf": 0.59}}, "Si_O_Si_bridges": 46, "oxygens_on_one_Si": 4, "O_O_bonds": 0}, "structure_from_the_learned_potentials": {"cell_angstrom": [10.5, 10.5, 30.0], "elements": "O O O O O O O O O Si O O Si Si O Si Si Si O O O O O O O Si O O O O O Si O O O O O O O O O O Si Si Si O Si O O O Si O O O Si Si O O Si Si Si O Si O Si Si O O Si O Si Si O Hf O O Hf Hf Hf O O Hf Hf O O O O Hf O O O O Hf Hf Hf Hf Hf O O O O Hf Hf O O O Hf O Hf O O O Hf Hf O O Hf O O Hf O Hf O O O Hf Hf O O O O O O Hf O O O O O O O O O O Hg O O Mo O Mo O Hg Mo O O O O O O Hg Hg O O O Mo O O O", "tags": "011011101101010001010010001001110010000111001101111111010001000001001111211122121221111211221111112221122222122211212222221212211111221222121111111111111111111111111111", "positions_angstrom": [[2.528, 2.356, 7.829], [2.697, 8.12, 11.086], [9.255, 0.736, 10.359], [9.384, 2.866, 5.556], [2.547, 2.8, 12.205], [0.666, 4.602, 11.618], [5.424, 7.972, 17.632], [5.701, 1.542, 8.214], [4.602, 2.054, 10.647], [1.612, 8.017, 9.908], [9.777, 0.232, 5.826], [0.596, 6.895, 10.396], [1.121, 2.605, 8.603], [9.065, 2.524, 13.492], [4.651, 5.591, 5.287], [5.046, 5.304, 8.441], [5.757, 1.38, 6.602], [9.839, 9.818, 9.862], [10.267, 6.33, 7.642], [8.116, 1.49, 12.665], [6.161, 8.542, 7.944], [0.676, 4.146, 8.447], [4.927, 8.97, 12.279], [8.3, 8.687, 6.275], [2.06, 7.514, 8.427], [2.782, 2.344, 6.211], [3.048, 0.213, 11.566], [6.246, 7.569, 5.501], [6.214, 5.723, 7.409], [9.315, 8.841, 11.112], [0.927, 9.496, 9.841], [10.197, 5.791, 11.087], [2.756, 3.814, 5.523], [6.211, 10.37, 6.127], [7.174, 2.277, 10.273], [10.495, 1.789, 7.762], [9.468, 9.701, 8.281], [2.093, 6.323, 6.118], [4.251, 1.66, 5.989], [4.462, 9.299, 9.721], [1.094, 2.306, 10.186], [6.571, 7.91, 10.455], [6.706, 8.83, 6.447], [8.045, 3.649, 6.143], [3.762, 9.314, 11.201], [4.471, 1.513, 13.303], [3.29, 5.213, 6.105], [7.436, 8.262, 12.851], [0.002, 2.397, 12.698], [4.711, 6.65, 9.264], [3.667, 1.673, 11.888], [5.532, 4.042, 9.298], [6.854, 10.356, 11.207], [9.481, 6.546, 12.361], [1.117, 7.121, 7.156], [7.87, 1.104, 11.133], [1.428, 1.684, 5.562], [7.371, 4.934, 5.315], [9.78, 4.975, 8.408], [1.039, 3.008, 11.653], [6.162, 5.963, 5.804], [6.855, 2.518, 6.166], [9.676, 9.382, 6.71], [8.59, 4.231, 7.583], [10.389, 1.69, 6.13], [5.464, 8.082, 9.289], [3.717, 4.89, 7.636], [0.492, 8.458, 6.465], [6.451, 8.887, 11.736], [9.224, 5.226, 9.923], [5.735, 2.462, 9.561], [9.016, 8.114, 12.529], [3.585, 9.077, 24.713], [2.093, 1.413, 20.514], [6.591, 2.709, 20.326], [2.94, 0.568, 15.57], [1.836, 2.676, 24.283], [1.836, 7.925, 24.281], [8.778, 6.358, 20.535], [7.088, 6.636, 24.65], [0.888, 2.985, 20.329], [3.585, 5.261, 23.183], [5.336, 7.924, 24.282], [5.46, 5.456, 15.9], [7.104, 0.034, 21.068], [2.187, 0.559, 18.633], [7.068, 5.332, 21.052], [0.089, 0.012, 23.182], [7.955, 5.586, 15.894], [8.308, 6.154, 18.528], [0.084, 3.827, 24.707], [5.334, 9.392, 22.893], [6.539, 6.29, 17.36], [5.349, 1.049, 20.506], [5.31, 4.303, 20.381], [6.846, 4.693, 14.484], [2.033, 4.012, 16.929], [3.697, 2.92, 16.0], [0.087, 6.637, 24.649], [3.587, 1.387, 24.655], [1.836, 4.141, 22.891], [9.532, 5.17, 17.158], [9.574, 1.684, 16.924], [8.838, 9.396, 22.889], [1.838, 1.414, 22.701], [8.839, 6.666, 22.695], [8.836, 2.674, 24.276], [0.087, 9.079, 24.707], [8.786, 10.014, 20.136], [7.083, 3.825, 24.702], [5.332, 1.412, 22.695], [7.087, 1.386, 24.646], [6.446, 9.749, 17.434], [1.8, 4.848, 20.042], [5.336, 6.664, 22.698], [5.52, 0.452, 15.893], [5.334, 2.675, 24.276], [8.835, 4.144, 22.888], [8.841, 1.416, 22.693], [0.085, 5.26, 23.181], [1.838, 6.663, 22.698], [7.086, 0.009, 23.18], [0.355, 0.008, 20.965], [3.586, 3.828, 24.709], [6.13, 2.866, 14.92], [7.085, 5.261, 23.181], [3.586, 0.01, 23.187], [9.477, 8.156, 20.416], [0.273, 4.58, 15.664], [7.505, 8.195, 15.962], [2.064, 6.949, 19.615], [8.236, 10.481, 16.449], [1.839, 9.389, 22.889], [8.837, 7.927, 24.278], [3.012, 4.172, 18.596], [3.586, 6.636, 24.653], [0.086, 1.386, 24.653], [5.333, 4.142, 22.887], [3.581, 5.134, 21.068], [7.086, 9.077, 24.706], [3.584, 0.05, 21.08], [10.419, 5.373, 20.961], [7.776, 9.143, 18.699], [5.617, 5.255, 18.704], [1.002, 5.582, 14.075], [0.713, 5.027, 18.218], [1.031, 2.186, 16.93], [4.702, 1.785, 15.117], [9.638, 8.707, 13.947], [4.08, 6.277, 14.599], [9.242, 1.025, 18.893], [3.705, 7.448, 18.591], [9.122, 8.904, 15.774], [9.985, 7.656, 16.585], [2.316, 8.898, 17.055], [5.446, 0.332, 18.672], [9.213, 2.058, 14.998], [3.914, 2.523, 20.431], [2.912, 5.59, 15.901], [1.36, 8.602, 20.596], [8.908, 2.774, 20.403], [4.415, 7.888, 14.941], [5.426, 5.592, 13.424], [8.85, 3.412, 17.591], [1.904, 0.05, 16.9], [8.378, 3.989, 13.388], [0.132, 10.268, 16.328], [2.762, 6.345, 13.317]]}, "structure_after_r2SCAN": {"cell_angstrom": [10.5, 10.5, 30.0], "elements": "O O O O O O O O O Si O O Si Si O Si Si Si O O O O O O O Si O O O O O Si O O O O O O O O O O Si Si Si O Si O O O Si O O O Si Si O O Si Si Si O Si O Si Si O O Si O Si Si O Hf O O Hf Hf Hf O O Hf Hf O O O O Hf O O O O Hf Hf Hf Hf Hf O O O O Hf Hf O O O Hf O Hf O O O Hf Hf O O Hf O O Hf O Hf O O O Hf Hf O O O O O O Hf O O O O O O O O O O Hg O O Mo O Mo O Hg Mo O O O O O O Hg Hg O O O Mo O O O", "tags": "011011101101010001010010001001110010000111001101111111010001000001001111211122121221111211221111112221122222122211212222221212211111221222121111111111111111111111111111", "positions_angstrom": [[2.528, 2.356, 7.829], [2.738, 8.12, 11.106], [9.314, 0.717, 10.347], [9.384, 2.866, 5.556], [2.73, 2.798, 12.187], [0.757, 4.509, 11.607], [6.211, 7.831, 17.606], [5.701, 1.542, 8.214], [4.654, 2.001, 10.593], [1.648, 7.983, 9.933], [9.777, 0.232, 5.826], [0.695, 6.815, 10.451], [1.121, 2.605, 8.603], [9.366, 2.416, 13.423], [4.651, 5.591, 5.287], [5.046, 5.304, 8.441], [5.757, 1.38, 6.602], [9.889, 9.802, 9.844], [10.267, 6.33, 7.642], [8.284, 1.451, 12.664], [6.161, 8.542, 7.944], [0.676, 4.146, 8.447], [5.032, 8.899, 12.302], [8.3, 8.687, 6.275], [2.06, 7.514, 8.427], [2.782, 2.344, 6.211], [3.168, 0.182, 11.67], [6.246, 7.569, 5.501], [6.214, 5.723, 7.409], [9.355, 8.769, 11.012], [0.972, 9.467, 9.829], [10.265, 5.702, 11.12], [2.756, 3.814, 5.523], [6.211, 10.37, 6.127], [7.23, 2.273, 10.279], [10.495, 1.789, 7.762], [9.468, 9.701, 8.281], [2.093, 6.323, 6.118], [4.251, 1.66, 5.989], [4.526, 9.279, 9.773], [1.22, 2.265, 10.159], [6.66, 7.913, 10.459], [6.706, 8.83, 6.447], [8.045, 3.649, 6.143], [3.841, 9.275, 11.259], [4.788, 1.537, 13.216], [3.29, 5.213, 6.105], [7.603, 8.329, 12.865], [0.259, 2.146, 12.618], [4.754, 6.642, 9.293], [3.832, 1.642, 11.91], [5.558, 4.034, 9.28], [6.908, 10.366, 11.232], [9.488, 6.486, 12.329], [1.117, 7.121, 7.156], [7.943, 1.1, 11.141], [1.428, 1.684, 5.562], [7.371, 4.934, 5.315], [9.78, 4.975, 8.408], [1.212, 2.94, 11.634], [6.162, 5.963, 5.804], [6.855, 2.518, 6.166], [9.676, 9.382, 6.71], [8.59, 4.231, 7.583], [10.389, 1.69, 6.13], [5.521, 8.071, 9.319], [3.717, 4.89, 7.636], [0.492, 8.458, 6.465], [6.562, 8.88, 11.758], [9.272, 5.197, 9.937], [5.791, 2.458, 9.556], [9.154, 8.085, 12.464], [4.406, 8.856, 24.529], [2.922, 1.237, 20.357], [7.407, 2.494, 20.158], [3.698, 0.343, 15.447], [2.657, 2.456, 24.099], [2.658, 7.705, 24.096], [9.588, 6.173, 20.38], [7.909, 6.416, 24.465], [1.706, 2.794, 20.138], [4.406, 5.041, 22.998], [6.157, 7.704, 24.097], [6.118, 5.491, 15.759], [7.892, -0.202, 20.876], [2.937, 0.449, 18.421], [7.89, 5.123, 20.87], [0.911, -0.209, 22.998], [8.621, 5.38, 15.774], [9.084, 6.03, 18.366], [0.905, 3.606, 24.522], [6.156, 9.171, 22.709], [7.293, 6.142, 17.269], [6.163, 0.847, 20.331], [6.138, 4.088, 20.24], [7.415, 4.729, 14.317], [2.739, 3.839, 16.757], [4.443, 2.688, 16.053], [0.908, 6.417, 24.465], [4.408, 1.166, 24.471], [2.658, 3.92, 22.707], [10.265, 5.03, 16.994], [10.259, 1.55, 16.765], [9.659, 9.175, 22.705], [2.659, 1.194, 22.517], [9.66, 6.446, 22.511], [9.657, 2.454, 24.092], [0.908, 8.858, 24.523], [9.578, 9.84, 19.937], [7.904, 3.605, 24.518], [6.154, 1.192, 22.511], [7.908, 1.165, 24.462], [7.176, 9.618, 17.246], [2.598, 4.662, 19.863], [6.157, 6.443, 22.513], [6.324, 0.39, 15.652], [6.155, 2.455, 24.092], [9.656, 3.923, 22.704], [9.663, 1.195, 22.509], [0.907, 5.04, 22.997], [2.66, 6.442, 22.513], [7.907, -0.212, 22.996], [1.165, -0.19, 20.775], [4.407, 3.608, 24.524], [6.641, 2.902, 14.627], [7.906, 5.04, 22.996], [4.407, -0.21, 23.002], [10.246, 7.978, 20.203], [0.945, 4.441, 15.435], [8.193, 8.034, 15.853], [2.846, 6.763, 19.455], [8.925, 10.361, 16.257], [2.66, 9.169, 22.705], [9.658, 7.707, 24.093], [3.738, 3.943, 18.397], [4.407, 6.415, 24.468], [0.908, 1.166, 24.468], [6.155, 3.921, 22.702], [4.39, 4.925, 20.869], [7.908, 8.856, 24.522], [4.399, -0.169, 20.878], [11.221, 5.172, 20.768], [8.572, 9.033, 18.458], [6.406, 5.011, 18.536], [1.673, 5.638, 14.012], [1.468, 4.891, 18.026], [1.716, 2.023, 16.658], [5.362, 1.681, 14.98], [10.011, 8.682, 13.736], [4.724, 6.342, 14.509], [10.045, 0.852, 18.705], [4.501, 7.307, 18.52], [9.792, 8.777, 15.616], [10.702, 7.461, 16.273], [2.944, 8.707, 16.95], [6.192, 0.213, 18.457], [9.562, 2.052, 14.947], [4.722, 2.318, 20.268], [3.615, 5.384, 15.677], [2.135, 8.438, 20.376], [9.738, 2.616, 20.225], [5.062, 7.907, 15.033], [6.016, 5.735, 13.284], [9.641, 3.282, 17.534], [2.602, -0.132, 16.744], [8.848, 3.928, 13.18], [0.813, 10.105, 16.14], [3.331, 6.577, 13.315]]}, "run_times": ["melt and quench of 2 cells with the learned potential PET-MAD, 64 runs (168 atoms): 3,523 to 6,731 s each on 4 vCPUs (AMD EPYC, Intel Xeon).", "r²SCAN relaxation, 121 runs (168 atoms): 166 to 1,417 s each on 16 vCPUs (AMD EPYC, Intel Xeon).", "HSE06 single point, 3 runs (168 atoms): 482 to 1,076 s each on 16 vCPUs (AMD EPYC, Intel Xeon)."]}